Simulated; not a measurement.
{"formula": "InGaO3", "space_group": "P6_3/mmc", "property": "relaxed structure and ground state", "method": {"name": "B3LYP", "program": "dft", "in_general": "The crystal is relaxed with density functional theory in a plane-wave PAW code, using B3LYP, a hybrid functional that was fitted to molecules, with a fifth of exact exchange, with spin. DFT starts from a learned potential's guess (PET-MAD or PET-OMat) where that lies near the starting structure, and from the starting structure too where the guess goes far. A few collinear magnetic orders are tried wherever a moment survives, and the relaxation keeps the starting symmetry unless such an order lowers it. All this is at 0 K, for perfectly ordered crystals, without zero-point energy, spin–orbit coupling, a Hubbard U or long-range dispersion forces. Here r²SCAN relaxes each crystal first and searches its magnetic orders. B3LYP then relaxes it again on a coarser k-mesh, and its energy is corrected to the usual mesh by the change that r²SCAN shows between the two. In HSE06, where we tested it, that leaves an error of about 2 meV per atom in an insulator, and up to 20 in a metal. Where both functionals give a crystal no moments and a gap of over 0.15 eV, and r²SCAN shows that the coarser mesh displaces its structure, that is corrected in the same way."}, "values": {"volume_Å3_per_atom": 11.79, "density_g_per_cm3": 6.55, "formation_energy_eV_per_atom": -1.839, "band_gap_eV": 3.38, "least_direct_gap_eV": 3.58, "magnetic_order": "none"}, "structure": {"cell": {"a": 3.344, "c": 12.173}, "sites": [["In", "2a", 0, 0, 0], ["Ga", "2c", "1/3", "2/3", 0.25], ["O", "2b", 0, 0, 0.25], ["O", "4f", "1/3", "2/3", 0.0873]], "relaxed_in": "B3LYP", "starting_structure": "a measured one from the Crystallography Open Database", "before_relaxation": {"space_group": "P6_3/mmc", "cell": {"a": 3.31, "c": 12.039}, "sites": [["In", "2a", 0, 0, 0], ["Ga", "2c", "1/3", "2/3", 0.25], ["O", "2b", 0, 0, 0.25], ["O", "4f", "1/3", "2/3", 0.0861]]}}, "measured": ["Measured at an unlisted temperature: a = 3.310 Å and c = 12.039 Å (Shannon and Prewitt, Journal of Inorganic and Nuclear Chemistry 30, 1389, 1968; COD 4031807). The relaxed volume is 3.2% larger. In the measured cell, the relaxed fractional coordinates put every atom within 0.02 Å of its measured place."], "notes_on_the_results": {"notes": ["Relaxed InGaO₃: space group P6_3/mmc, 10 atoms in the primitive cell, 11.79 Å³ per atom, 6.55 g/cm³", "Neighbours: In has 6 O at 2.20 Å [InO₆ octahedron, angles 81 to 99°]. Ga has 5 O (3 at 1.93 and 2 at 1.98 Å) [GaO₅ trigonal bipyramid]. O1 has 3 Ga at 1.93 Å. O2 has 1 Ga at 1.98 Å and 3 In at 2.20 Å. The shortest In–In distance is 3.34 Å, Ga–Ga 3.34 Å and In–Ga 3.60 Å.", "Formation energy: −1.839 eV per atom, from tetragonal In (space group I4/mmm), α-Ga (space group Cmce) and O₂ molecules.", "Magnetism: no moments.", "r²SCAN had relaxed the crystal to 11.50 Å³ per atom.", "Band gap (B3LYP): 3.38 eV, indirect, from a point near k = (0.25, 0, 0) to Γ. The least direct gap is 3.58 eV, at Γ. On this structure r²SCAN's gap is 2.03 eV, and its least direct gap is 2.25 eV. Here k is in the reciprocal axes of the conventional cell."]}, "run_times": {"this_calculation": ["r²SCAN single point, 4 runs (10 atoms): from 3 s to 10 s (both of those: 363 k-points) on 4 vCPUs, summing to 27 s.", "r²SCAN relaxation (10 atoms, 98 k-points, 5 steps): 6 s on 4 vCPUs (AMD EPYC 9R45).", "B3LYP relaxation (10 atoms, 72 k-points, 5 steps): 20 s on 16 vCPUs (AMD EPYC).", "r²SCAN single point with band energies, 2 runs (10 atoms, 98 k-points): 8 s (bands at 13 k-points) and 14 s (bands at 58 k-points) on 4 vCPUs (AMD EPYC).", "B3LYP single point with band energies (10 atoms, 98 k-points, bands at 2 k-points): 8 s on 16 vCPUs (AMD EPYC).", "Together these used 11 vCPU-minutes."]}}